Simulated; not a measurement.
{"film": "amorphous In–Ga–Zn oxide (In:Ga:Zn = 5:1:3)", "defect": "one added H", "method": "Plane-wave PAW DFT in VASP 6.6.1, with the potentials In_d, Ga_d_GW, Zn, O and H, at 450 eV, in a periodic amorphous cell of about 72 metal atoms, made self-consistent at the one k-point (¼, ¼, ¼). Each run begins with a rough one in PBEsol, which in a charged cell gives a BRMIX warning, as it starts from neutral atoms. Every run is a single point at a structure that r²SCAN relaxed in our DFT code, in a cell that a learned potential had quenched. A defect's structure is a minimum from a search about one site. It needn't be the lowest there, nor its charge the stable one. The cell has one defect for about 100 O, and a uniform background cancels any charge. Its O are matched to the perfect film's by the least movement, which also names any vacant site, and a distance from the defect is from the nearest of that site and its H. r²SCAN and LAK are meta-GGAs, and HSE06 is a screened hybrid. A shift is a core electron's binding energy, as XPS sees it, less its element's mean in the perfect cell. An initial-state shift has no hole, and is that of the depth of r²SCAN's 1s level, for the metals too. A shift with the hole comes from the cost in total energy of taking an electron from one atom's O 1s, In 3d, Ga 2p or Zn 2p shell and out of the cell, while the valence electrons relax, without spin, and the atoms and the other core electrons are held. That cost less the 1s level's depth is set against its mean over eight O, or two atoms of that metal, drawn at random from the perfect cell, and the difference is added to the initial-state shift. A defect's cell is aligned with the perfect one on the levels of the half of the atoms that lie furthest from the defect. The atoms described are any hydroxyl's O, the nearest metal to any H on metal and, where electrons are trapped, the nearby metal or pair of metals whose spheres gain most s electrons in r²SCAN. Beside an H, those must also match the metals that hold the electrons in our DFT code. If that leaves no O or no metal, the most changed one is added, which is that within 4 Å whose 1s level the defect moves most, up or down. In, Ga and Zn count as bonded to O within 2.65, 2.35 and 2.5 Å, and to H within 2.45, 2.2 and 2.25, and H to O within 1.3.", "film's_making": "The film is modelled by 6 cubic, periodic and stoichiometric cells of 168 atoms, with no surface and no hydrogen of their own. A learned potential cooled each from a melt, at 10 K/ps from 1,900 to 700 K, at no pressure. 2 more of this film's cells were dropped for beginning to crystallise. r²SCAN relaxed the cells to zero pressure, though a cube keeps a shear stress of about 1 GPa, and aged them: it put a vacancy (neutral, and +2) or a proton at each O, or a hydride beside each metal atom, relaxed, undid that and relaxed again, and kept any form that was over 0.04 eV lower with no O–O or metal–metal bond. A wider search can still find lower ones. A sputtered or ALD film isn't made so, and its structure may differ.", "known_errors": "An initial-state shift can have the wrong sign beside a defect: in our first 450 or so defects, r²SCAN's hole added 0.4 to 1.0 eV at a hydroxyl, and took 0.3 to 1.0 eV from a metal with trapped electrons, 0.2 ± 0.1 from a hydride's metal and 0.1 ± 0.2 from an O beside a vacancy. Beside a charged defect that was alone, with no free carriers, the shifts would be roughly 0.2 eV higher for each positive charge and lower for each negative one, which can be 100% of them, and that isn't added. The few drawn atoms leave the zero of the shifts with a hole unsure by about 0.04 eV, or 8% of a shift of 0.5 eV. In five defects' cells, a cutoff of 600 eV or four k-points moved r²SCAN's shifts by at most 0.01 eV, or 2% of their mean size. Between gases, such shifts were within about 5% of those of PySCF with all electrons, though each metal had only two or three gases. No larger cell was tried, and no second code has repeated a film.", "lab_check": "Against hydroxyls' measured O 1s shifts in eight crystalline hydroxides and oxyhydroxides, r²SCAN's were 14% (0.16 eV) off on average, mostly too small, which passes our bar of 25%. LAK's and HSE06's were 12% off. In amorphous InGaZnO₄, ZnGa₂O₄ and ZnAl₂O₄, seven separations of O 1s from a metal's line, less the same in that metal's own oxide, were 92% (0.23 eV) off in r²SCAN, which misses that bar, though the sources themselves scatter by 0.1 to 0.3 eV. The shifts of metal–metal bonds in GaSe and InSe had the right sign and were 33% too small, but are too few for a test. No shift at a vacancy or a hydride was checked.", "series": "XPS shifts: added H atoms in amorphous In–Ga–Zn oxide (In:Ga:Zn = 5:1:3)", "cell": {"name": "cell 5, site 89", "atoms_with_no_defect": "In40 Ga8 Zn24 O96", "side_Å": 12.97, "film's_density_g/cm³": 6.31}, "charge": "+1", "hydrogen_is": "a hydroxyl", "atoms_within_4_Å_of_the_defect_or_described_below,_by_their_numbers_in_this_cell,_xyz_in_Å": "H 168: 0.00 0.00 0.00; O 93: -0.24 0.49 0.81; O 161: 0.47 -1.48 -1.30; O 80: -1.18 1.21 -1.81; O 151: 1.86 1.31 -1.01; Zn 58: -1.73 1.89 0.02; In 29: 0.92 -0.90 2.27; O 116: -0.64 -2.08 1.54; In 23: 1.33 2.09 1.01; In 17: 0.71 0.32 -2.59; In 39: -1.27 -2.41 -0.60; O 162: -2.76 -1.10 0.11; O 100: 2.51 0.38 1.60; In 16: -2.16 -0.41 2.06; Zn 48: 3.24 0.12 -0.24; O 89: -0.52 3.26 0.79; Ga 47: 1.96 -2.58 -1.40; In 34: -3.09 0.05 -1.85; O 86: -0.55 -0.09 3.57; O 155: -2.52 1.69 2.05; O 83: 3.39 -1.60 -0.98; O 104: -3.62 1.55 -0.47", "atoms": [{"line": "O 1s of atom 93", "is": "a hydroxyl's O", "neighbours_(and_how_many_O_each_metal_has)": "Zn at 2.20 Å (5 O), In at 2.25 Å (6 O), In at 2.32 Å (5 O), In at 2.46 Å (6 O); H at 0.975 Å", "from_the_defect_Å": 0.98, "in_the_perfect_film": "Zn at 2.00 Å (4 O), In at 2.18 Å (6 O), In at 2.22 Å (6 O), In at 2.25 Å (5 O)", "moved_from_there_Å": 0.3, "initial-state_shift_in_r²SCAN_eV": 0.92, "of_which_the_change_from_the_perfect_film_eV": 1.39, "shift_with_the_hole_eV": {"r²SCAN": 1.56, "LAK": 1.71, "HSE06": 1.57}}, {"line": "In 3d of atom 29", "is": "the most changed metal within 4 Å", "neighbours": "O at 2.01, 2.09, 2.13, 2.14 and 2.32 Å; nearest metal In at 3.13 Å", "from_the_defect_Å": 2.61, "in_the_perfect_film": "O at 2.05, 2.07, 2.14, 2.15 and 2.25 Å; nearest metal In at 3.06 Å", "moved_from_there_Å": 0.12, "initial-state_shift_in_r²SCAN_eV": 0.17, "of_which_the_change_from_the_perfect_film_eV": 0.27, "shift_with_the_hole_eV": {"r²SCAN": 0.2, "LAK": 0.18, "HSE06": 0.24}}], "other_atoms_within_4_Å": {"columns": "the atom (and its neighbours), its distance from the defect in Å, its initial-state shift in r²SCAN, and the change in that from the perfect film, in eV", "rows": ["O 161 (In2Ga) 2.03 0.32 0.29", "O 80 (In3Zn) 2.48 -0.05 0.03", "O 151 (In2Zn2) 2.49 0.24 0.02", "Zn 58 (5 O, was 4 O) 2.56 0.28 0.07", "O 116 (In4) 2.67 0.10 0.24", "In 23 (6 O) 2.68 0.36 0.23", "In 17 (6 O) 2.71 -0.35 0.12", "In 39 (5 O) 2.79 0.09 0.23", "O 162 (In4) 2.97 0.47 0.08", "O 100 (In2Zn2) 3.00 0.39 0.11", "In 16 (6 O) 3.02 0.25 0.06", "Zn 48 (4 O) 3.25 -0.04 0.02", "O 89 (In2Zn2) 3.40 0.67 0.05", "Ga 47 (4 O) 3.53 -0.33 0.10", "In 34 (6 O) 3.61 0.03 -0.07", "O 86 (In4) 3.62 -0.10 0.25", "O 155 (In3Zn, was In4) 3.66 -0.02 -0.05", "O 83 (InGaZn) 3.88 -0.69 -0.01", "O 104 (In2Zn2) 3.97 -0.39 -0.22"]}, "initial-state_shifts_in_r²SCAN_of_the_cell's_95_O_other_than_a_hydroxyl's": {"mean_change_from_the_perfect_film_of_the_11_within_4_Å_eV": 0.07, "greatest_eV": {"here": 0.96, "at_the_same_sites_in_the_perfect_film": 0.98}, "number_over_+0.8_eV": {"here": 2, "at_the_same_sites_in_the_perfect_film": 2}}, "rough_addition_to_the_shifts_beside_the_defect_if_it_were_alone,_with_no_background_or_free_carriers,_as_a_point_charge_in_the_film's_calculated_static_permittivity_eV": 0.18, "mean_seconds_for_one_hole_on_16_vCPUs,_with_the_last_two_starting_from_r²SCAN's_orbitals": {"the start in PBEsol": 242, "r²SCAN": 444, "LAK": 534, "HSE06": 2664}, "run_times": ["r²SCAN ground state, with core levels and field gradients, in VASP, 2 runs (168 to 169 atoms): 788 to 848 s each on 16 vCPUs (AMD EPYC, Intel Xeon).", "single points with a core hole in r²SCAN, then LAK, then HSE06, in VASP, 2 runs (169 atoms): 3,832 to 3,940 s each on 16 vCPUs (AMD EPYC).", "LAK ground state, with core levels and field gradients, in VASP (169 atoms): 1,175 s on 16 vCPUs (AMD EPYC).", "HSE06 ground state, with core levels and field gradients, in VASP (169 atoms): 3,767 s on 16 vCPUs (AMD EPYC)."]}